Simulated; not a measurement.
{"formula": "Ba2Au4Sn3Sb", "space_group": "P-4m2", "property": "Mössbauer parameters", "of": {"nucleus": "121Sb"}, "method": {"name": "r²SCAN", "program": "dft", "known_error": "In our tests its isomer shifts missed 16 measured ones by 0.5 mm/s on average, and its quadrupole couplings missed 83 measured ones of various elements, three of them Sb's, by 10% in the median."}, "notes": ["The parameters are for atoms at rest. Velocities are for the γ ray of 37.13 keV. The coupling is eQVzz, for the ground level's tabulated quadrupole moment Q of −543 mb (Stone, IAEA, INDC(NDS)-0833, 2021).", "The isomer shift is against InSb, from the density at the nucleus by a straight line that is fitted to the measured shifts of 16 sites. In our tests that line put InSb itself at +0.47 mm/s, and not at zero. How well it ranks similar crystals hasn't been tested.", "Spin–orbit coupling is left out, which can move the gradients at and beside Au, Sn and Sb. In our tests it moved some heavy elements' by next to nothing, and Bi's in Bi₂Se₃ by over half."], "structure": {"cell": {"a": 4.879, "c": 11.147}, "sites": [["Ba", "2g", 0, 0.5, 0.2428], ["Au", "1a", 0, 0, 0], ["Au", "1b", 0.5, 0.5, 0], ["Au", "2g", 0, 0.5, 0.6313], ["Sn", "1c", 0.5, 0.5, 0.5], ["Sn", "2g", 0, 0.5, 0.8771], ["Sb", "1d", 0, 0, 0.5]], "relaxed_in": "r²SCAN", "starting_structure": "a calculated one from the Alexandria database"}, "values": {"sites": {"Sb": {"isomer_shift_mm_per_s": -1.68, "quadrupole_coupling_mm_per_s": 6.6, "Vzz_1e21_V_per_m2": -15.1, "asymmetry": 0, "Vzz_axis": "along c"}}}, "ground_state": {"method": "r²SCAN", "program": "dft", "energy_above_hull_meV_per_atom": 29, "magnetic_order": "none"}, "notes_on_the_results": {"notes": ["By Löwdin's projections, Sb's valence shell holds 1.73 s and 3.47 p electrons, of which the p orbital along the axis of Vzz holds 1.27 electrons, and the two across it 1.10 each on average. These counts move charge from anions to cations, so they compare only between sites with like neighbours, and to about 0.03 electron. In our tests an imbalance of under 0.2 electron followed the gradient poorly. In a few test crystals an s electron was worth about −19 mm/s of shift, and a p electron +1."]}, "run_times": {"this_property": ["r²SCAN single point with electric field gradients (10 atoms, 1,440 k-points): 31 s on 16 vCPUs (AMD EPYC).", "r²SCAN single point with electric field gradients (10 atoms, 648 k-points): 53 s on 4 vCPUs (AMD EPYC).", "r²SCAN single point (10 atoms, 300 k-points): 41 s on 4 vCPUs (AMD EPYC).", "Together these used 15 vCPU-minutes."]}}